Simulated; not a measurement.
{"fragment": "CHCHCC", "formula": "C4H2", "face": "Cu(111)", "about": "Part of a network of reactions for the thermal atomic layer deposition of Cu on itself. The slab was cut from the crystal at rev-vdW-DF2's lattice (a = 3.608 Å), and is 6.2 Å thick, with its lowest 50% of atoms held. In rev-vdW-DF2's tests of this slab with Cl, CO and an adatom, a finer k-mesh than the energies' moved an energy of adsorption by up to 0.02 eV (1.4%), a wider cell (where the site was the same) by 0.03 eV (2.2%), and more held layers by 0.04 eV (3.0%), where the percentages are of those energies' mean size.", "method": "Plane-wave PAW DFT. rev-vdW-DF2 made the structures and vibrations, from starts that learned potentials proposed, and r²SCAN+rVV10, optB88-vdW and RPBE are single points on those structures. optB88-vdW is close kin to rev-vdW-DF2, so their agreement shows little, and RPBE has no dispersion, so it binds large fragments too weakly. A star marks what is adsorbed. Each fragment is alone in its cell on a clean face, where a film that grows is crowded and rough. Energies are electronic, with no zero-point energy unless they say so. The slab is Cu64, with its lowest 32 atoms held, in a cell of 0.90 nm² by 22.5 Å, with a dipole correction. Its k-mesh is 2×2 shifted for structures and 4×4 shifted for energies, which are extrapolated from a Gaussian smearing of 0.2 eV. Each energy had a search for lower electronic states. rev-vdW-DF2's also tested for a magnet, and the other methods have spin only where it found one. Free molecules and solids were relaxed in rev-vdW-DF2 too, in cells and meshes of their own, and each method has one cutoff for them and the slab. Atoms count as bonded within 1.22 times the sum of their covalent radii plus 0.1 Å, and hollows of different stacking aren't told apart. Wavenumbers are with the slab held still, so by the reduced mass the stretch of a bond to one of its atoms is too low, by up to about half where that atom is much the lighter.", "search": "The learned potential PET-MAD relaxed 112 starts, which were made by docking it at random sites. It then tried 64 changes to the lowest. Another learned potential relaxed 144 more starts. DFT relaxed 5 of the proposed structures.", "known_errors": ["Against 9 binding energies of H, O and small molecules on Ru, Rh and Ir, derived from measurements, the mean absolute error was 0.33 eV (29% of the mean size) in rev-vdW-DF2, 0.49 (43%) in r²SCAN+rVV10, 0.33 (29%) in optB88-vdW and 0.29 (25%) in RPBE. In rev-vdW-DF2, all of them were too strong. RPBE's error is mostly that of NH₃ and two alkanes, which it binds too weakly or not at all. In rev-vdW-DF2, 7 differences between them of over 0.2 eV (0.61 on average) were 25% off, and 100% had the right sign. So rev-vdW-DF2 missed our pass mark (0.2 eV and 25%, with differences under 50% off and 85% right in sign). Trends between faces are barely tested. No measured case had a halogen, a precursor or a large ligand, or was on Mo or a compound.", "A random 75 early fragments were searched again, about three times as hard and from another seed. In rev-vdW-DF2 that found a state over 0.1 eV lower (3% of a mean formation energy) in 6 of them, by at most 0.8 eV. The larger ones among them had had about 50 to 65 starts on PET-MAD, where later ones have 112."], "first_starts_that_became_something_else_on_PET-MAD": {"[C]1[C]2[CH][CH]12*": 4, "cyclo[CCCHCH]*": 4}, "formation_energy_eV": {"reaction": "4 CH4(g) → CHCHCC* + 7 H2(g)", "rev-vdW-DF2": 6.82, "r²SCAN+rVV10": 7.05, "optB88-vdW": 6.82, "RPBE": 8.11, "range": "1.29 eV, 18% of their mean size (0.23 eV without RPBE)", "signs": "agree"}, "in_rev-vdW-DF2": {"bonded": "C to 3 Cu; C to 1 Cu; C to 2 Cu", "bonds_to_the_slab_Å": {"C1–Cu(s)": [1.92, 2.1, 2.1], "C2–Cu(s)": [2.16], "C5–Cu(s)": [1.98, 2.18]}, "own_bonds_Å": {"C1–C2": 1.28, "C2–C3": 1.42, "C3–H4": 1.1, "C3–C5": 1.4, "C5–H6": 1.1}, "bader_charge_e": -0.92, "bader_charges_e": {"C1": -0.3, "C2": -0.41, "C3": 0.01, "H4": 0.06, "C5": -0.32, "H6": 0.03}, "work_function_eV": {"clean": 5.02, "with_it": 4.62}, "d_band_centre_of_the_bonded_atoms_when_clean_eV": -2.44, "largest_move_of_a_slab_atom_Å": 0.15, "wavenumbers_cm-1": "111 164 211 243 275 340 379 390 600 728 896 929 1126 1237 1357 1810 2960 3008", "poses_and_their_eV_above_it_on_the_structures_mesh": [["C to 3 Cu; C to 1 Cu; C to 2 Cu", 0.0], ["C to 3 Cu; C to 1 Cu (×2); C to 2 Cu", 0.01], ["C to 3 Cu; C to 1 Cu; C to 2 Cu", 0.09], ["C to 3 Cu; C to 1 Cu; C to 2 Cu", 0.12]], "structure_Å": "C1 0.00 0.00 1.37; C2 -1.16 -0.37 1.77; C3 -2.39 -0.79 2.32; H4 -2.35 -1.35 3.26; C5 -3.61 -0.52 1.69; H6 -4.47 -0.88 2.28; Cu(s) -1.32 0.78 -0.06; Cu(s) 0.01 -1.61 0.03; Cu(s) 1.30 0.69 0.14; Cu(s) -3.87 0.67 0.13; Cu(s) -2.62 -1.62 0.09"}, "run_times": ["a search for a fragment's poses with the learned potential PET-MAD (70 atoms): 592 s on 16 vCPUs (Intel Xeon).", "relaxations with a learned potential, and not DFT (70 atoms): 18 s on one shared H100.", "rev-vdW-DF2 relaxation of a slab, 6 runs (64 to 70 atoms): 33 to 256 s each on 16 vCPUs (AMD EPYC, Intel Xeon).", "rev-vdW-DF2 single point on a slab, with a search for lower electronic states, 4 runs (64 to 70 atoms): 61 to 416 s each on 16 vCPUs (AMD EPYC, Intel Xeon).", "r²SCAN+rVV10 single point on a slab, with a search for lower electronic states, 2 runs (64 to 70 atoms): 156 to 358 s each on 16 vCPUs (AMD EPYC, Intel Xeon).", "optB88-vdW single point on a slab, with a search for lower electronic states, 2 runs (64 to 70 atoms): 51 to 87 s each on 16 vCPUs (AMD EPYC, Intel Xeon).", "RPBE single point on a slab, with a search for lower electronic states, 2 runs (64 to 70 atoms): 42 to 71 s each on 16 vCPUs (AMD EPYC).", "rev-vdW-DF2 force constants of an adsorbate by finite differences in the DFT code (70 atoms): 867 s on 16 vCPUs (Intel Xeon)."]}